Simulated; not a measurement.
{"formula": "Bi2O3", "space_group": "Fdd2", "property": "orbital make-up of the electronic states", "method": {"name": "r²SCAN, with Löwdin's projections of the states", "program": "our DFT code", "known_error": "In our tests on 61 crystals, our DFT code and VASP agreed within 0.05 eV on a centre and 1 point on a share nine times in ten, but another choice of orbitals often changes a share by 10 to 60% of itself, and typically moves a centre by 0.1 eV, or by 0.3 for an early metal's d and 0.7 for a metal's p."}, "notes": ["Our DFT code projects the states on free atoms' orbitals, made orthogonal by Löwdin's method, and our own script averages over energy, so counts and shares are approximate.", "A shell's centre is the mean energy of the middle 80% of its filled states, over all its element's atoms, and its marks are the means around their 10% and 90% points. Its count includes its share of the bonds, so a formally empty shell has one too.", "What a shell has below the lowest energy that is counted, as in the 2s bands of N, O and F, is left out, so its count can be short.", "Energies are from the valence-band top, and states are counted down to −12 eV, or −17 for Bi 6s. A shell may have gaps between its marks, so its centre is a mean and needn't be a level. Weight in a distant band can pull a mark far out, and the centre too.", "The shares of the highest filled and the lowest empty state are means over any states that are degenerate with them. Those within 0.3 eV can differ, since a flatter band nearby can outweigh that state.", "The rest of the states lies in shells that aren't named, such as most elements' outer s, or in no orbital, as between the atoms.", "These states are calculated without spin–orbit coupling, which would split Bi 6p.", "The remaining notes are on the crystal's structure and ground state.", "With spin–orbit coupling a gap in r²SCAN is usually too narrow, so it needn't be nearer the real one than the gap without."], "structure": {"cell": {"a": 8.197, "b": 9.986, "c": 8.653}, "sites": [["Bi", "16b", 0.0257, 0.2089, 0], ["O", "8a", 0, 0, 0.1175], ["O", "16b", 0.0354, 0.135, 0.7618]], "relaxed_in": "r²SCAN", "starting_structure": "a calculated one from the Alexandria database"}, "values": {"filled_shells": {"Bi 6s": {"electrons_per_atom": 1.8, "centre_eV": -8.87, "lower_mark_eV": -10.4, "upper_mark_eV": -1.2}, "Bi 6p": {"electrons_per_atom": 1.4, "centre_eV": -3.94, "lower_mark_eV": -5.2, "upper_mark_eV": -1.8}, "O 2p": {"electrons_per_atom": 5.0, "centre_eV": -2.88, "lower_mark_eV": -5.9, "upper_mark_eV": -0.9}}, "shares_within_0.3_eV_of_the_valence_band_top_percent": {"O 2p": 79, "Bi 6s": 17, "Bi 6p": 3, "the rest": 2}, "shares_within_0.3_eV_of_the_conduction_band_bottom_percent": {"Bi 6p": 67, "O 2p": 16, "Bi 6s": 4, "the rest": 13}, "shares_of_the_highest_filled_state_percent": {"O 2p": 79, "Bi 6s": 18, "Bi 6p": 2, "the rest": 1}, "shares_of_the_lowest_empty_state_percent": {"Bi 6p": 68, "O 2p": 14, "Bi 6s": 5, "the rest": 13}}, "ground_state": {"method": "r²SCAN", "program": "our DFT code", "energy_above_hull_meV_per_atom": 151, "magnetic_order": "none"}, "notes_on_the_results": {"notes": ["The remaining notes are on the crystal's structure and ground state.", "The crystal lies 151 meV per atom above another structure of this formula, a measured one (COD 1526458) in space group P2_1/c.", "Without spin–orbit coupling, a wide gap in r²SCAN of an oxide of Bi is typically within about 10% of the measured edge of absorption."]}, "run_times": {"this_property": ["Our DFT code, r²SCAN single point with density of states (10 atoms, 5×5×5 k-mesh, 11×11×11 k-mesh for the density of states): 19 s on 16 vCPUs (Intel Xeon)."]}}